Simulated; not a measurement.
{"material": "amorphous Hf₀.₆Nb₀.₄O₂.₂ on 4H-SiC", "family": "amorphous insulators on GaN and silicon carbide", "design": {"channel": "4H-SiC", "host": "Hf", "guest": "Nb", "share": 0.4, "nitrogen": 0}, "what": "one cell of amorphous Hf₀.₆Nb₀.₄O₂.₂", "formula": "Hf18Nb12O66", "method": "Quenched from the melt with the learned potential PET-MAD, which also gave the vibrations, and relaxed with its cell in r²SCAN (our DFT code). The gap with vibrations is from one snapshot, so its difference from the gap at rest is noisy. A gap is at Γ. It passes over one filled level for every 20 anions, and up to as many empty ones that are spread over fewer than ten atoms. The optical permittivity is from r²SCAN in VASP.", "check_against_measurements": {"summary": "Barriers for holes were compared with 18 photoemission values from three groups, mostly of simple oxides on GaN. A change of insulator within one group's values was 0.63 eV off, against 1.03 eV for predicting no change, but among the metal oxides alone it was hardly better than predicting no change. Barriers for electrons failed the same check (1.6 eV off, no better than no change), and oxynitrides, the interface's own dipole and the other properties are unchecked.", "properties": {"barrier for holes": {"bar": "missed, with an error in a change of 0.63 eV, where 0.5 was allowed and predicting no change gives 1.03", "least_change_taken_as_resolved": "0.65 eV"}}, "failed": {"barrier for electrons": "an error in a change of 1.63 eV, against a bar of 0.50 and 1.60 for predicting no change"}}, "known_limit": "Against 12 measured cases on GaN and SiC, ten of this method's conduction edges were within about 0.8 eV, as often high as low. MgO's was about 3 eV too low, and that of an oxide of Al and Ti 1.5 eV too high. So a change in the barrier for electrons between insulators was no better than predicting none.", "caveats": ["By our own rule, a cell is partly crystallised if its cations' strongest Bragg peak is over half a perfect crystal's. Glassy ones have 0.15 to 0.4 of it, and some lie between.", "The hybrid's gaps of these glasses can miss those of real films by about 2 eV either way. Silica's is 9.9 eV against a measured 8.9 (Afanas'ev and Stesmans, 2000), and MgO's barriers on GaN are 2.3 eV for holes and 0.1 for electrons, against a measured 1.2 and 2.8 (Supardan and colleagues, 2019)."], "quench_ps": 13.8, "partly_crystallised": false, "density_g_cm3": 6.275, "optical_permittivity_zz": 3.982, "gap_ev": {"r2scan": 4.032, "hse06": 5.1, "dielectric_dependent_pbe0": 5.879, "dielectric_dependent_pbe0_with_vibrations": 5.506}, "cations": {"Hf": {"anions_around": 6.111, "median_bond_angstrom": 2.092}, "Nb": {"anions_around": 5.167, "median_bond_angstrom": 1.918}}, "largest_force_left_ev_angstrom": 0.017, "structure_from_learned_potential": {"lattice_angstrom": [[11.22, 0.0, 0.0], [0.0, 11.22, 0.0], [0.0, 0.0, 11.22]], "sites_fractional": [["O", 0.9934, 0.9166, 0.1791], ["O", 0.7877, 0.9301, 0.6378], ["Hf", 0.7434, 0.4629, 0.9054], ["Hf", 0.4913, 0.3741, 0.9747], ["O", 0.0005, 0.4107, 0.6754], ["O", 0.8107, 0.5283, 0.4764], ["O", 0.9375, 0.1004, 0.8883], ["O", 0.4316, 0.8347, 0.3264], ["Nb", 0.7465, 0.1616, 0.2511], ["Hf", 0.7355, 0.098, 0.5836], ["O", 0.5521, 0.8845, 0.8474], ["Nb", 0.9936, 0.0035, 0.0314], ["O", 0.5387, 0.7031, 0.6304], ["Hf", 0.9216, 0.8174, 0.5857], ["O", 0.834, 0.4713, 0.081], ["O", 0.0683, 0.8802, 0.9475], ["Hf", 0.1616, 0.3444, 0.3511], ["O", 0.4291, 0.6764, 0.1281], ["O", 0.079, 0.2007, 0.4078], ["O", 0.23, 0.8214, 0.1599], ["Nb", 0.3184, 0.9293, 0.2532], ["O", 0.0331, 0.9519, 0.5393], ["O", 0.3011, 0.0802, 0.5559], ["Hf", 0.6654, 0.8788, 0.9905], ["Nb", 0.5115, 0.5978, 0.4983], ["O", 0.1429, 0.747, 0.3807], ["Hf", 0.581, 0.3346, 0.7006], ["O", 0.2128, 0.7326, 0.6586], ["O", 0.8761, 0.576, 0.8417], ["O", 0.0814, 0.4187, 0.0154], ["O", 0.873, 0.7991, 0.4146], ["O", 0.2572, 0.7294, 0.9147], ["Hf", 0.987, 0.2543, 0.7474], ["Nb", 0.8084, 0.653, 0.3713], ["Nb", 0.9895, 0.5023, 0.1253], ["O", 0.3895, 0.2578, 0.6606], ["O", 0.1067, 0.1208, 0.0666], ["Hf", 0.1869, 0.2734, 0.0274], ["O", 0.3385, 0.486, 0.9902], ["O", 0.6424, 0.0557, 0.9579], ["Nb", 0.4198, 0.1992, 0.4947], ["Nb", 0.5422, 0.0638, 0.812], ["Hf", 0.6514, 0.8127, 0.7042], ["Nb", 0.1705, 0.8197, 0.7946], ["O", 0.1608, 0.2437, 0.8491], ["O", 0.1149, 0.1681, 0.6404], ["O", 0.9813, 0.6779, 0.0559], ["O", 0.3739, 0.029, 0.1363], ["O", 0.8417, 0.122, 0.1094], ["O", 0.4185, 0.1063, 0.3532], ["O", 0.2479, 0.28, 0.2081], ["O", 0.8419, 0.8979, 0.9918], ["O", 0.7661, 0.0919, 0.4012], ["O", 0.5068, 0.2431, 0.845], ["Nb", 0.2938, 0.6325, 0.0511], ["Hf", 0.9071, 0.7453, 0.908], ["O", 0.3378, 0.3197, 0.4239], ["O", 0.2017, 0.9939, 0.3541], ["Nb", 0.1732, 0.6458, 0.5042], ["O", 0.7455, 0.3244, 0.2696], ["O", 0.6888, 0.172, 0.7581], ["O", 0.0261, 0.3964, 0.248], ["O", 0.6115, 0.5216, 0.033], ["O", 0.6746, 0.311, 0.9986], ["O", 0.6397, 0.714, 0.4206], ["O", 0.8784, 0.1818, 0.6283], ["O", 0.578, 0.9971, 0.6572], ["O", 0.5038, 0.3543, 0.163], ["O", 0.167, 0.5983, 0.1575], ["O", 0.7428, 0.4234, 0.7092], ["O", 0.5969, 0.135, 0.2021], ["O", 0.8686, 0.3228, 0.8765], ["O", 0.3824, 0.053, 0.8348], ["O", 0.35, 0.628, 0.486], ["O", 0.0098, 0.6509, 0.5688], ["Hf", 0.5539, 0.7231, 0.2541], ["Hf", 0.7808, 0.1787, 0.9382], ["O", 0.001, 0.7898, 0.7588], ["O", 0.3622, 0.2423, 0.0179], ["O", 0.1981, 0.9696, 0.753], ["Hf", 0.4175, 0.1975, 0.1911], ["O", 0.5346, 0.5417, 0.3231], ["Hf", 0.8748, 0.5308, 0.6531], ["Hf", 0.065, 0.7584, 0.2125], ["O", 0.721, 0.6295, 0.2253], ["Hf", 0.6496, 0.4592, 0.193], ["O", 0.7915, 0.704, 0.6479], ["O", 0.1549, 0.4912, 0.4529], ["O", 0.5651, 0.4592, 0.8303], ["O", 0.5292, 0.4555, 0.5713], ["Hf", 0.2673, 0.1492, 0.7392], ["O", 0.6229, 0.8451, 0.1517], ["O", 0.588, 0.2166, 0.5382], ["O", 0.7254, 0.752, 0.8708], ["Nb", 0.1344, 0.0708, 0.495], ["O", 0.9525, 0.6229, 0.274]]}, "structure_after_r2scan": {"lattice_angstrom": [[11.352, 0.221, 0.005], [0.221, 11.255, 0.095], [0.005, 0.095, 11.154]], "sites_fractional": [["O", 0.9904, 0.9103, 0.1763], ["O", 0.7841, 0.9315, 0.6384], ["Hf", 0.747, 0.4611, 0.9108], ["Hf", 0.4943, 0.3747, 0.9757], ["O", 0.0007, 0.4035, 0.6743], ["O", 0.8172, 0.5276, 0.4756], ["O", 0.9359, 0.0962, 0.8833], ["O", 0.4335, 0.838, 0.328], ["Nb", 0.7411, 0.1602, 0.2495], ["Hf", 0.7332, 0.1001, 0.5831], ["O", 0.5558, 0.8929, 0.8481], ["Nb", 0.9933, 0.9993, 0.029], ["O", 0.5392, 0.7121, 0.6348], ["Hf", 0.919, 0.8174, 0.5838], ["O", 0.8463, 0.4701, 0.0748], ["O", 0.0736, 0.8793, 0.9456], ["Hf", 0.1617, 0.3449, 0.3525], ["O", 0.4415, 0.6849, 0.1276], ["O", 0.0849, 0.2055, 0.4158], ["O", 0.2366, 0.8237, 0.1633], ["Nb", 0.3186, 0.936, 0.2542], ["O", 0.0325, 0.944, 0.5366], ["O", 0.2935, 0.0705, 0.552], ["Hf", 0.6694, 0.8829, 0.9906], ["Nb", 0.5097, 0.6108, 0.5023], ["O", 0.1398, 0.7402, 0.3812], ["Hf", 0.5923, 0.3472, 0.699], ["O", 0.2062, 0.7197, 0.664], ["O", 0.8776, 0.5722, 0.8409], ["O", 0.0903, 0.4105, 0.0214], ["O", 0.864, 0.7994, 0.4155], ["O", 0.2661, 0.7337, 0.9151], ["Hf", 0.9809, 0.2471, 0.7465], ["Nb", 0.8126, 0.6524, 0.3685], ["Nb", 0.9948, 0.505, 0.121], ["O", 0.3591, 0.2559, 0.6402], ["O", 0.1035, 0.1123, 0.0637], ["Hf", 0.1888, 0.2597, 0.023], ["O", 0.3542, 0.5006, 0.9886], ["O", 0.6379, 0.0598, 0.9585], ["Nb", 0.4201, 0.1896, 0.4944], ["Nb", 0.5399, 0.0723, 0.8109], ["Hf", 0.6515, 0.816, 0.7061], ["Nb", 0.1696, 0.815, 0.7964], ["O", 0.1568, 0.2373, 0.8449], ["O", 0.1007, 0.1474, 0.6459], ["O", 0.9867, 0.6751, 0.0483], ["O", 0.3664, 0.043, 0.141], ["O", 0.8363, 0.1162, 0.1086], ["O", 0.4174, 0.0868, 0.3601], ["O", 0.2329, 0.2724, 0.2056], ["O", 0.8428, 0.8984, 0.9819], ["O", 0.763, 0.0911, 0.4014], ["O", 0.4989, 0.255, 0.829], ["Nb", 0.306, 0.6414, 0.0543], ["Hf", 0.9042, 0.7403, 0.9021], ["O", 0.3587, 0.3056, 0.3891], ["O", 0.193, 0.9915, 0.3493], ["Nb", 0.1736, 0.6409, 0.5092], ["O", 0.7394, 0.3228, 0.2692], ["O", 0.6878, 0.1722, 0.7602], ["O", 0.029, 0.4095, 0.258], ["O", 0.6157, 0.5147, 0.0409], ["O", 0.6725, 0.3059, 0.9937], ["O", 0.6398, 0.7144, 0.4228], ["O", 0.8697, 0.1854, 0.6254], ["O", 0.5718, 0.0064, 0.6555], ["O", 0.4985, 0.3575, 0.1678], ["O", 0.1752, 0.6011, 0.1518], ["O", 0.7477, 0.4262, 0.7079], ["O", 0.5913, 0.1398, 0.2085], ["O", 0.8663, 0.3171, 0.8783], ["O", 0.382, 0.064, 0.8386], ["O", 0.35, 0.6415, 0.4908], ["O", 0.0085, 0.6475, 0.5678], ["Hf", 0.5584, 0.7329, 0.2551], ["Hf", 0.7783, 0.1737, 0.9358], ["O", 0.9993, 0.7909, 0.7588], ["O", 0.3653, 0.2511, 0.0233], ["O", 0.2101, 0.9584, 0.7488], ["Hf", 0.409, 0.2084, 0.208], ["O", 0.5281, 0.5518, 0.3282], ["Hf", 0.8793, 0.5306, 0.6539], ["Hf", 0.0739, 0.7559, 0.21], ["O", 0.7203, 0.6227, 0.2287], ["Hf", 0.6349, 0.4606, 0.2077], ["O", 0.7929, 0.7063, 0.6527], ["O", 0.1745, 0.4839, 0.4636], ["O", 0.5725, 0.4633, 0.8334], ["O", 0.5279, 0.4643, 0.5739], ["Hf", 0.2592, 0.141, 0.7321], ["O", 0.6342, 0.8505, 0.1553], ["O", 0.5815, 0.2191, 0.542], ["O", 0.7231, 0.7493, 0.8756], ["Nb", 0.1321, 0.0633, 0.4948], ["O", 0.954, 0.6298, 0.2683]]}, "run_times": ["r²SCAN and HSE06 on the channel's crystal in our DFT code (8 atoms): 8 s on 16 vCPUs (Intel Xeon).", "melt, quench and vibrations of the glass with PET-MAD, 6 runs (96 atoms): 1,964 to 2,461 s each on 4 vCPUs (AMD EPYC).", "r²SCAN relaxation of the glass in our DFT code, 6 runs (96 atoms): 124 to 821 s each on 16 vCPUs (AMD EPYC).", "levels of the glass in our DFT code, once with HSE06 and twice with dielectric-dependent PBE0, 6 runs (96 atoms): 454 to 756 s each on 16 vCPUs (AMD EPYC, Intel Xeon).", "melt and quench of the insulator on the channel with PET-MAD, 10 runs (276 atoms): 1,197 to 3,746 s each on 16 vCPUs (AMD EPYC, Intel Xeon).", "r²SCAN relaxation of the stack in our DFT code, 10 runs (372 atoms): 274 to 1,148 s each on 16 vCPUs (AMD EPYC, Intel Xeon)."]}